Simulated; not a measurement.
{"material": "amorphous SiO₂/largely crystalline HfO₂ with an oxide layer of 50% Ba and 50% Mg", "family": "dipole layers between amorphous silica and largely crystalline hafnia", "design": {"dopant": "Ba", "codopant": "Mg", "share": 50}, "added_cations_1e14_per_cm2": {"Ba": 3.63, "Mg": 3.63}, "method": "Learned potentials made this structure. NEP89 quenched the two films, and PET-MAD relaxed them, and then, with every mass set to 25 u, melted the middle of the stack at 5000 K, held it at 3200 K for 4.5 ps, cooled it to 1400 K in 9 ps and then to 100 K, and relaxed it. r²SCAN at 500 eV (PAW, Γ point, dipole correction) then relaxed it for up to 12 steps, towards 0.12 eV/Å. Atoms tagged 0 stayed where the potentials put them, and those tagged 2 moved as one body. The undoped stacks' and crystalline oxides' values were calculated beforehand in the DFT code, with the same PAW files. A threshold shift is the vacuum step of a blank, which is the same stack with a layer of HfO₂, less this stack's.", "check_against_measurements": "This method missed its check: for six elements, differences between mean shifts were 0.32 V off, where 0.25 was allowed and predicting no change gives 0.44. That supports a large change's direction, and not its size. The other quantities are unchecked. No measured shift was compared for Ba.", "limits": "There is no silicon channel, gate metal or fixed charge, and the layer was put at the interface by hand. The potentials have no explicit long-range electrostatics. PET-MAD's energies favour large dipoles more than r²SCAN's do, so it probably exaggerates differences between layers. The slab's free faces can set its gap. The melt's height is fixed by an assumed volume for each oxide, which the added thickness mostly repeats.", "note": "This is one small glass. Its step scatters from glass to glass by 0.6 to 1.2 V, depending on the layer, so only the mean of many is a prediction. A state's shares are as the DFT code divides it among the atoms, and another division would give other shares.", "zero_of_the_shifts": "The blank only adds HfO₂ to HfO₂, which should shift nothing, yet its vacuum step lies 0.26 ± 0.05 V from that of the stack with no layer, for an unknown cause. So the zero of these shifts is unsure by about that much, and those from the blank were mostly more negative than the measured ones.", "threshold_shift_of_all_cells_V": {"mean": -0.983, "standard_error": 0.074, "cells": 128, "mean_from_the_stack_with_no_layer": -0.718}, "r2SCAN": {"vacuum_step_hafnia_less_silica_eV": -1.008, "slab_gap_eV": 3.844, "highest_filled_state_shares": {"Si": 0.03, "O": 0.93, "Hf": 0.0, "Mg": 0.01, "Ba": 0.03}, "lowest_empty_state_shares": {"Si": 0.01, "O": 0.49, "Hf": 0.45, "Mg": 0.03, "Ba": 0.03}, "threshold_shift_V": -0.532, "largest_force_left_eV_per_angstrom": 0.074, "dopants": {"Ba": {"effective_coordination_number": 5.47, "oxygen_bond_angstrom": 2.684, "share_of_its_oxygens_on_Si": 0.47, "share_of_its_oxygens_on_Hf": 0.53}, "Mg": {"effective_coordination_number": 4.46, "oxygen_bond_angstrom": 2.022, "share_of_its_oxygens_on_Si": 0.38, "share_of_its_oxygens_on_Hf": 0.56}}, "Si_O_Si_bridges": 45, "oxygens_on_one_Si": 7, "O_O_bonds": 0}, "structure_from_the_learned_potentials": {"cell_angstrom": [10.5, 10.5, 29.0], "elements": "Si O Si O O O O Si Si Si O Si Si O O O O O Si O O O Si Si O O Si O O Si Si O Si O O O O O Si O O Si O O O O O Si Si O O O O Si Si O O O O O O Si Si O O O O Si O Si O O O Hf Hf O Hf Hf O Hf Hf O O O O O O O O O Hf Hf Hf O O O O O O O Hf Hf Hf Hf O O O O Hf O O O Hf O O Hf O O O O O Hf O O O O O Hf O O O O Hf O Hf Hf Hf Hf O O O O O Hf Mg O Mg O O O Mg Ba Ba O O O O Mg Ba Ba", "tags": "1111100100001101100111010101011000010011100001010010110000011100101110112221112112112111112221111212111212121111121222121121221211121111121112211111111111111111", "positions_angstrom": [[7.338, 6.807, 9.85], [8.56, 0.043, 12.204], [1.674, 4.373, 10.534], [3.386, 1.236, 11.969], [7.392, 0.639, 9.9], [4.228, 0.771, 5.977], [3.615, 0.023, 8.331], [9.901, 5.917, 9.925], [8.544, 1.323, 6.093], [1.654, 8.799, 6.597], [7.317, 7.693, 6.074], [6.32, 3.353, 6.129], [7.917, 4.152, 11.099], [6.849, 3.229, 10.204], [10.498, 6.438, 8.518], [6.804, 5.629, 10.821], [8.884, 7.102, 10.308], [3.289, 8.769, 6.428], [4.272, 9.977, 6.946], [6.561, 8.19, 10.147], [0.036, 8.705, 12.024], [8.292, 4.885, 12.522], [1.027, 1.058, 5.808], [5.692, 3.048, 9.136], [3.034, 5.487, 7.994], [4.748, 1.868, 9.816], [7.544, 6.204, 6.717], [0.662, 5.588, 10.947], [8.376, 9.32, 7.957], [4.757, 0.802, 11.058], [7.622, 1.184, 11.454], [3.107, 3.1, 7.103], [0.102, 6.146, 6.938], [7.594, 2.522, 5.544], [7.888, 10.376, 5.677], [8.452, 2.556, 11.727], [9.104, 5.886, 6.41], [1.35, 9.315, 8.139], [1.853, 1.499, 11.415], [9.803, 10.405, 9.917], [9.081, 4.522, 9.939], [2.081, 4.222, 7.638], [1.308, 1.248, 7.414], [0.946, 4.78, 6.631], [2.177, 1.953, 5.03], [0.652, 0.739, 12.156], [8.712, 1.345, 7.737], [5.101, 8.101, 10.886], [7.343, 9.203, 6.677], [6.665, 4.953, 6.136], [6.059, 1.099, 12.006], [1.139, 9.95, 5.55], [4.565, 9.687, 10.878], [3.94, 5.629, 9.354], [8.544, 0.18, 8.861], [5.803, 9.532, 7.069], [6.145, 2.661, 7.607], [0.892, 7.412, 6.289], [7.179, 6.339, 8.295], [6.092, 4.694, 14.227], [1.4, 3.78, 9.061], [10.015, 10.111, 11.548], [2.012, 0.276, 8.525], [4.918, 3.121, 5.292], [3.156, 4.987, 10.674], [10.025, 1.533, 5.448], [1.845, 0.995, 9.916], [6.744, 3.473, 15.089], [5.037, 4.514, 9.021], [3.613, 2.255, 5.803], [4.259, 7.157, 9.768], [5.18, 7.425, 12.321], [2.012, 9.659, 22.121], [9.018, 7.987, 23.252], [0.279, 5.551, 21.643], [0.262, 6.204, 19.686], [9.043, 2.652, 21.052], [5.316, 2.032, 17.145], [9.028, 4.561, 22.149], [3.436, 5.278, 17.831], [5.68, 7.521, 19.245], [7.269, 6.742, 23.379], [3.833, 3.519, 16.934], [7.181, 1.113, 20.813], [5.516, 1.595, 22.826], [5.413, 5.686, 18.213], [9.021, 9.686, 18.258], [5.458, 0.223, 18.341], [8.916, 4.168, 18.26], [1.86, 9.575, 18.318], [3.759, 0.26, 22.658], [7.26, 0.259, 22.67], [5.516, 7.996, 23.245], [7.177, 8.846, 19.717], [3.747, 3.61, 20.634], [3.5, 1.0, 17.003], [0.249, 1.03, 20.839], [3.771, 9.182, 23.961], [0.201, 8.795, 19.922], [9.019, 1.591, 22.842], [0.234, 0.222, 18.932], [1.896, 2.539, 16.9], [3.515, 0.12, 18.899], [3.779, 5.554, 21.642], [3.455, 6.161, 19.686], [2.018, 1.595, 22.824], [7.393, 6.23, 19.696], [2.007, 7.088, 21.445], [9.053, 2.557, 17.047], [3.86, 1.024, 20.753], [0.162, 1.277, 17.08], [5.741, 2.787, 18.947], [2.015, 2.634, 20.994], [5.529, 4.568, 22.138], [1.86, 6.721, 17.54], [0.258, 0.257, 22.669], [5.509, 7.088, 21.439], [3.768, 6.74, 23.382], [5.649, 2.262, 15.121], [0.264, 9.177, 23.97], [4.007, 6.177, 15.961], [7.4, 0.292, 18.938], [7.258, 9.18, 23.97], [1.754, 4.19, 18.242], [2.028, 4.565, 22.14], [0.269, 6.736, 23.388], [7.32, 3.682, 20.628], [7.284, 5.552, 21.641], [0.273, 3.59, 20.642], [7.134, 7.064, 14.751], [0.117, 3.825, 16.361], [5.518, 9.66, 22.109], [6.018, 6.216, 16.134], [3.909, 8.652, 19.425], [0.023, 5.313, 17.827], [8.99, 7.794, 19.404], [5.518, 2.705, 21.026], [2.015, 7.991, 23.25], [2.098, 2.419, 14.954], [9.384, 6.987, 17.566], [9.028, 1.682, 19.11], [9.021, 7.084, 21.443], [9.012, 9.655, 22.124], [1.943, 7.751, 19.409], [1.106, 7.614, 13.155], [1.966, 1.609, 19.066], [6.968, 4.448, 18.681], [1.519, 5.922, 14.075], [8.276, 2.93, 15.084], [7.385, 1.302, 17.099], [2.233, 7.056, 15.541], [10.271, 3.822, 13.672], [3.52, 4.279, 13.834], [6.319, 7.85, 17.304], [1.585, 3.12, 11.589], [6.681, 4.179, 16.617], [1.833, 8.666, 14.617], [6.77, 6.175, 12.94], [8.491, 8.845, 15.754], [3.245, 0.072, 14.489]]}, "structure_after_r2SCAN": {"cell_angstrom": [10.5, 10.5, 29.0], "elements": "Si O Si O O O O Si Si Si O Si Si O O O O O Si O O O Si Si O O Si O O Si Si O Si O O O O O Si O O Si O O O O O Si Si O O O O Si Si O O O O O O Si Si O O O O Si O Si O O O Hf Hf O Hf Hf O Hf Hf O O O O O O O O O Hf Hf Hf O O O O O O O Hf Hf Hf Hf O O O O Hf O O O Hf O O Hf O O O O O Hf O O O O O Hf O O O O Hf O Hf Hf Hf Hf O O O O O Hf Mg O Mg O O O Mg Ba Ba O O O O Mg Ba Ba", "tags": "1111100100001101100111010101011000010011100001010010110000011100101110112221112112112111112221111212111212121111121222121121221211121111121112211111111111111111", "positions_angstrom": [[7.293, 6.817, 9.846], [8.577, 0.005, 12.159], [1.635, 4.397, 10.54], [3.351, 1.223, 12.006], [7.373, 0.603, 9.883], [4.228, 0.771, 5.977], [3.615, 0.023, 8.331], [9.849, 5.908, 9.892], [8.544, 1.323, 6.093], [1.654, 8.799, 6.597], [7.317, 7.693, 6.074], [6.32, 3.353, 6.129], [7.875, 4.147, 11.059], [6.819, 3.212, 10.189], [10.498, 6.438, 8.518], [6.748, 5.622, 10.78], [8.842, 7.091, 10.305], [3.289, 8.769, 6.428], [4.272, 9.977, 6.946], [6.522, 8.201, 10.132], [0.095, 8.678, 11.835], [8.233, 4.879, 12.478], [1.027, 1.058, 5.808], [5.654, 3.037, 9.134], [3.034, 5.487, 7.994], [4.712, 1.874, 9.846], [7.544, 6.204, 6.717], [0.597, 5.607, 10.945], [8.376, 9.32, 7.957], [4.727, 0.8, 11.088], [7.606, 1.144, 11.43], [3.107, 3.1, 7.103], [0.102, 6.146, 6.938], [7.594, 2.522, 5.544], [7.888, 10.376, 5.677], [8.43, 2.522, 11.668], [9.104, 5.886, 6.41], [1.35, 9.315, 8.139], [1.846, 1.502, 11.402], [9.826, 10.454, 9.87], [9.04, 4.511, 9.895], [2.081, 4.222, 7.638], [1.308, 1.248, 7.414], [0.946, 4.78, 6.631], [2.177, 1.953, 5.03], [0.648, 0.708, 12.14], [8.712, 1.345, 7.737], [5.046, 8.122, 10.846], [7.343, 9.203, 6.677], [6.665, 4.953, 6.136], [6.059, 1.066, 11.998], [1.139, 9.95, 5.55], [4.513, 9.704, 10.841], [3.917, 5.636, 9.358], [8.544, 0.18, 8.861], [5.803, 9.532, 7.069], [6.145, 2.661, 7.607], [0.892, 7.412, 6.289], [7.179, 6.339, 8.295], [5.802, 4.514, 13.905], [1.382, 3.803, 9.061], [10.02, 10.092, 11.471], [2.012, 0.276, 8.525], [4.918, 3.121, 5.292], [3.104, 5.03, 10.677], [10.025, 1.533, 5.448], [1.844, 1.002, 9.91], [6.37, 3.381, 14.91], [4.994, 4.497, 9.038], [3.613, 2.255, 5.803], [4.236, 7.175, 9.71], [5.089, 7.439, 12.27], [1.499, 9.426, 21.904], [8.505, 7.755, 23.035], [-0.234, 5.318, 21.426], [-0.236, 5.977, 19.496], [8.527, 2.415, 20.833], [4.818, 1.782, 16.923], [8.515, 4.328, 21.932], [2.987, 5.061, 17.616], [5.16, 7.317, 19.077], [6.756, 6.51, 23.162], [3.339, 3.301, 16.681], [6.668, 0.871, 20.578], [5.003, 1.362, 22.609], [4.933, 5.506, 18.027], [8.53, 9.414, 18.019], [4.958, -0.001, 18.168], [8.436, 3.88, 18.099], [1.365, 9.322, 18.087], [3.246, 0.027, 22.442], [6.747, 0.026, 22.453], [5.003, 7.763, 23.028], [6.691, 8.612, 19.557], [3.235, 3.379, 20.431], [3.007, 0.741, 16.791], [-0.24, 0.797, 20.628], [3.258, 8.949, 23.745], [-0.3, 8.558, 19.712], [8.506, 1.358, 22.625], [-0.267, -0.046, 18.729], [1.428, 2.303, 16.767], [3.017, -0.123, 18.696], [3.266, 5.321, 21.425], [2.961, 5.939, 19.476], [1.505, 1.362, 22.607], [6.906, 6.0, 19.482], [1.494, 6.856, 21.228], [8.591, 2.283, 16.87], [3.335, 0.799, 20.537], [-0.322, 0.972, 16.843], [5.188, 2.613, 18.696], [1.5, 2.406, 20.784], [5.016, 4.335, 21.922], [1.369, 6.448, 17.344], [-0.255, 0.024, 22.452], [4.996, 6.855, 21.222], [3.255, 6.508, 23.165], [5.238, 2.198, 14.972], [-0.249, 8.944, 23.753], [3.566, 6.019, 15.768], [6.904, 0.014, 18.712], [6.745, 8.948, 23.753], [1.32, 3.957, 18.104], [1.515, 4.332, 21.923], [-0.244, 6.504, 23.172], [6.802, 3.442, 20.41], [6.771, 5.319, 21.424], [-0.246, 3.36, 20.423], [6.853, 6.922, 14.674], [-0.304, 3.549, 16.243], [5.004, 9.428, 21.893], [5.605, 6.179, 15.982], [3.39, 8.435, 19.261], [-0.45, 5.024, 17.695], [8.479, 7.546, 19.19], [5.003, 2.47, 20.801], [1.502, 7.758, 23.033], [1.607, 2.106, 14.805], [8.92, 6.694, 17.378], [8.553, 1.394, 18.904], [8.508, 6.852, 21.227], [8.499, 9.422, 21.907], [1.444, 7.509, 19.196], [0.596, 7.168, 12.904], [1.453, 1.366, 18.834], [6.475, 4.241, 18.451], [1.217, 5.569, 13.846], [7.869, 2.755, 14.949], [6.876, 1.129, 16.934], [1.684, 6.712, 15.364], [10.036, 3.478, 13.608], [3.268, 3.941, 13.811], [5.747, 7.749, 17.176], [1.549, 3.114, 11.563], [6.281, 4.178, 16.376], [0.76, 8.232, 14.62], [6.563, 6.072, 12.864], [8.642, 8.525, 15.475], [2.277, -0.308, 14.391]]}, "run_times": ["melt and quench of 2 cells with the learned potential PET-MAD, 64 runs (160 atoms): 2,010 to 4,848 s each on 4 vCPUs (AMD EPYC, Intel Xeon).", "r²SCAN relaxation, 128 runs (160 atoms): 110 to 1,041 s each on 16 vCPUs (AMD EPYC, Intel Xeon).", "HSE06 single point, 4 runs (160 atoms): 398 to 559 s each on 16 vCPUs (AMD EPYC)."]}